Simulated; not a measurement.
{"guest": "Cl", "face": "Pd(100)", "about": "Cl in place of Pd, from the face inwards. That bears on whether it gathers at the face of a growing film of Pd, or is buried in it.", "method": "Plane-wave PAW DFT in VASP 6.6.1, with its usual datasets at 450 eV. rev-vdW-DF2 made the structures, from the proposals of the learned potential PET-MAD. RPBE, BEEF-vdW and r²SCAN+rVV10 are single points on those, with all lengths scaled to each one's own lattice. The face is an ideal one, in a small cell with no other defect, and energies are electronic unless they say otherwise. The slab is Pd48, 9.7 Å thick with its lowest 16 atoms held, in a cell of 0.61 nm² by 23.3 Å. Its k-mesh is 3×3 for structures and 5×5 for energies, which are extrapolated from a Gaussian smearing of 0.2 eV, and have a dipole correction. The slab's runs have no spin, and each state was tested for a magnet from one start in rev-vdW-DF2. Against rev-vdW-DF2's, lengths are +1.8% in RPBE, +1.8% in BEEF-vdW, -0.3% in r²SCAN+rVV10. The guest is counted from HCl less ½ H2, in the gas, and the atom that it replaces from solid Pd.", "search": "One Pd atom was replaced in each of 3 of its planes. At each site, PET-MAD relaxed 32 starts up to 1.5 Å off the site, and DFT the lowest one or two that stayed within 2.4 Å of it and left the other atoms on theirs. Any structure in which whole planes of the film had slid was set aside, even if lower, since these values are for the unfaulted film. The guest may be lower between the atoms, on top of the face, or where a neighbour has filled the site, none of which is sought here, and nor is any barrier.", "known_errors": ["Our check against measurements, mostly quoted ones, had only lone atoms in pure metals, with no halogen and only two on a lattice site. It added the interstitials' zero-point energies. For the deepest H's energy against the enthalpy of solution in the bulk, in 14 cases (H), rev-vdW-DF2 was off by a mean 0.11 eV (24% of their mean size), and by 21% in the changes between them, which met our mark. The first figure is 42% in RPBE, 52% in BEEF-vdW and 23% in r²SCAN+rVV10. For the face's state against the deepest, beside the enthalpy of segregation, in 15 cases (C, S, Si and H), rev-vdW-DF2 was off by a mean 0.29 eV (23% of their mean size), and by 56% in the changes between them, which missed our mark. The first figure is 25% in RPBE, 25% in BEEF-vdW and 30% in r²SCAN+rVV10. Those on a lattice site were off by 0.70 eV (50%) and 0.75 eV (79%), against measurements that we had marked beforehand as weak.", "In random samples, the differences between a case's states and tops moved by a mean 0.01 eV (1% of their mean size) and at most 0.10 eV, in 174 cases, with two more k-points each way in rev-vdW-DF2. Lone atoms' formation energies then moved by a mean 0.01 eV (1% of their mean size) and at most 0.14 eV, in 171 cases. The Bader charges' grid wasn't tested.", "Our DFT code, a second code with its own datasets, differed on the energies between states and tops by a mean 0.02 eV (1% of their mean size) and at most 0.14 eV, in 122 cases, and in r²SCAN+rVV10 by a mean 0.02 eV (1% of their mean size) and at most 0.15 eV, in 122 cases. It didn't repeat the formation energies.", "On lattice sites, a larger slab moved those differences in rev-vdW-DF2 by a mean 0.11 eV (13% of their mean size) and at most 0.53 eV, in 18 cases, and the formation energies by a mean 0.09 eV (5% of their mean size) and at most 0.59 eV, in 20 cases.", "Between the atoms, a larger slab moved those differences in rev-vdW-DF2 by a mean 0.08 eV (4% of their mean size) and at most 0.37 eV, in 9 cases, and the formation energies by a mean 0.05 eV (4% of their mean size) and at most 0.20 eV, in 9 cases.", "With three times the starts, on the same potential, 1 of 119 states and 1 of 15 tops were new or over 0.05 eV lower."], "sites": [{"site_under_the_outermost_atoms_Å": 0.0, "outcome": "No minimum was found with the guest on that site. DFT's starts ended 2 with the guest over 2.4 Å from the site."}, {"site_under_the_outermost_atoms_Å": 1.9, "the_guest_lies": "in the site", "formation_energy_eV": {"rev-vdW-DF2": 2.05, "RPBE": 2.59, "BEEF-vdW": 2.08, "r²SCAN+rVV10": 2.14, "range": "0.54 eV, 24% of their mean size", "signs": "agree"}, "energy_over_that_at_3.9_Å_eV": {"rev-vdW-DF2": 0.08, "RPBE": 0.1, "BEEF-vdW": 0.08, "r²SCAN+rVV10": 0.09, "range": "0.02 eV, of values near zero", "signs": "agree"}, "in_rev-vdW-DF2": {"move_off_the_site_Å": 0.32, "height_over_the_clean_face's_outermost_atoms_Å": -2.25, "nearest_neighbours_Å": {"Pd": [2.58, 2.58, 2.6, 2.61, 2.79, 2.8, 2.82, 2.84, 2.99, 3.0, 3.01, 3.02]}, "bader_charge_e": -0.31, "largest_move_of_a_film_atom_Å": 0.07, "it_and_its_neighbours_Å": "Cl 0.00 0.00 -2.25; Pd -0.01 1.97 -3.90; Pd 1.99 -0.03 -3.90; Pd -2.01 -0.03 -3.90; Pd -0.01 -2.02 -3.90; Pd 1.96 1.95 -1.88; Pd -1.99 1.95 -1.88; Pd 1.96 -2.00 -1.88; Pd -1.98 -2.00 -1.89; Pd -0.01 1.93 0.05; Pd 1.94 -0.03 0.04; Pd -1.96 -0.03 0.04; Pd -0.01 -1.98 0.04"}}, {"site_under_the_outermost_atoms_Å": 3.9, "the_guest_lies": "in the site", "formation_energy_eV": {"rev-vdW-DF2": 1.97, "RPBE": 2.48, "BEEF-vdW": 1.99, "r²SCAN+rVV10": 2.05, "range": "0.51 eV, 24% of their mean size", "signs": "agree"}, "in_rev-vdW-DF2": {"move_off_the_site_Å": 0.35, "height_over_the_clean_face's_outermost_atoms_Å": -3.74, "nearest_neighbours_Å": {"Pd": [2.52, 2.59, 2.59, 2.75, 2.75, 2.82, 2.82, 2.88, 2.89, 3.03, 3.03]}, "bader_charge_e": -0.32, "largest_move_of_a_film_atom_Å": 0.09, "it_and_its_neighbours_Å": "Cl 0.00 0.00 -3.74; Pd -1.78 1.78 -3.87; Pd -1.76 -0.24 -1.86; Pd 0.24 1.76 -1.86; Pd 0.24 1.74 -5.84; Pd -1.75 -0.24 -5.85; Pd 2.21 1.74 -3.86; Pd -1.75 -2.21 -3.86; Pd 0.23 -2.19 -1.88; Pd 2.20 -0.23 -1.88; Pd 2.18 -0.23 -5.83; Pd 0.23 -2.18 -5.83"}}], "doubts": ["Some of these results are doubtful; see the notes after them."], "notes_on_the_results": {"doubts": ["The state at 1.9 Å isn't the lowest that was found. A structure with the guest over 2.4 Å from the site lies 2.26 eV lower, in rev-vdW-DF2 on the structures' mesh, and such structures weren't sought for themselves."]}, "run_times": ["rev-vdW-DF2 single points on a crystal at several volumes in VASP (1 atoms): 374 s on 16 vCPUs (AMD EPYC).", "RPBE single points on a crystal at several volumes in VASP (1 atoms): 25 s on 16 vCPUs (AMD EPYC).", "BEEF-vdW single points on a crystal at several volumes in VASP (1 atoms): 225 s on 16 vCPUs (Intel Xeon).", "r²SCAN+rVV10 single points on a crystal at several volumes in VASP (1 atoms): 84 s on 16 vCPUs (AMD EPYC).", "a search with the learned potential PET-MAD, 4 runs (48 atoms): 47 to 73 s each on 16 vCPUs (AMD EPYC).", "rev-vdW-DF2 relaxation of a slab in VASP, with the learned potential PET-MAD choosing the steps, 8 runs (48 atoms): 507 to 1,979 s each on 16 vCPUs (AMD EPYC).", "rev-vdW-DF2 single point on a slab in VASP, with Bader's charges by critic2, 3 runs (48 atoms): 544 to 649 s each on 16 vCPUs (AMD EPYC, Intel Xeon).", "RPBE, BEEF-vdW and r²SCAN+rVV10 single points on a slab in VASP, 3 runs (48 atoms): 2,364 to 2,782 s each on 16 vCPUs (AMD EPYC).", "rev-vdW-DF2 test for spin in VASP, 3 runs (48 atoms): 874 to 1,154 s each on 16 vCPUs (AMD EPYC).", "rev-vdW-DF2 relaxation of a molecule, and its single points in four functionals, in VASP, 2 runs (2 atoms): 132 to 182 s each on 16 vCPUs (AMD EPYC)."]}